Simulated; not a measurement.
{"formula": "MgMnP2O7", "space_group": "C2", "property": "lattice thermal conductivity", "of": {"temperature_K": 600}, "method": {"name": "the phonons' Boltzmann equation with three-phonon, four-phonon and isotope scattering but none by spins, and wave-like tunnelling between branches, on forces from r²SCAN+U", "program": "The DFT code, phono3py 4.13 and FourPhonon 1.3, with our own scripts for the force constants", "known_error": "In our tests near 300 K, some in PBEsol, crystals that were too anharmonic for this method or had imaginary modes came out at 0.3 to 4 times the measured value."}, "notes": ["The crystal is taken as perfectly ordered, and any mixing of its elements on one kind of site, as in a solid solution, would usually lower the conductivity, and greatly if their masses differ widely.", "The forces are those of the antiferromagnetic state that was calculated, at 0 K. Heat that the spins carry is left out, and so is their scattering of phonons. That scattering would lower the lattice's part, above all where the spins are disordered. In our test at 300 K, MnF₂, MnO and MnTe, and NiO and Fe₂O₃ with a U, came out at 0.7 to 1.4 times their measured conductivities, but Cr₂O₃ at 3.4 times.", "An element's sites are numbered in the order in which the structure lists them.", "Wavevectors q are in the reciprocal axes of the conventional cell.", "The remaining notes are on the crystal's structure and ground state.", "In our tests on oxides of divalent Mn or Ni, the gap in r²SCAN with a U was mostly too narrow, by up to 1.8 eV.", "r²SCAN+U can choose the wrong magnetic order, or give one to a crystal that really has none."], "caution": "Some of these results are doubtful; see the notes after them.", "structure": {"cell": {"a": 6.549, "b": 8.401, "c": 4.522, "beta": 102.93}, "sites": [["Mg", "2a", 0, 0, 0], ["Mn", "2a", 0, 0.3806, 0], ["P", "4c", 0.2156, 0.6793, 0.4088], ["O", "2b", 0, 0.6387, 0.5], ["O", "4c", 0.1258, 0.1858, 0.2889], ["O", "4c", 0.201, 0.8343, 0.2351], ["O", "4c", 0.2448, 0.5359, 0.2141]], "relaxed_in": "r²SCAN+U (U = 1.7 eV on Mn)", "starting_structure": "a calculated one from the Materials Project"}, "values": {"conductivity_W_per_m_K": null}, "ground_state": {"method": "r²SCAN+U", "program": "dft", "energy_above_hull_meV_per_atom": 0, "magnetic_order": "antiferromagnetic"}, "notes_on_the_results": {"notes": ["The conductivity isn't settled, since at 600 K the calculated widths of its phonons are on average 11.3% of their frequencies, and we trust this perturbation theory only up to 8%. Without four-phonon scattering, whose calculated rates are unsure once they are so high, the mean width would be 6.8%. The fitted force constants give no imaginary phonon.", "The solution itself came to 1.49 W/(m K), as a mean over directions. That and the figures below may be far off, and count as no values. In our tests, crystals that were too anharmonic mostly came out at 0.4 to 0.9 times their measured conductivities, but CuI at 4 times. The force constants were fitted to the forces in 70 randomly displaced supercells, with Born charges found by perturbation theory with PBEsol+U, on the crystal as relaxed in that, with a U of 3.9 eV on Mn.", "By direction, the solution came to 1.56 W/(m K) along a, 1.31 along b and 1.60 along c, and its principal values are 1.31, 1.54 and 1.63. The lowest lies along b.", "The heat capacity is 3.24 MJ/(m³ K). In displacements as large as classical thermal motion's, the cubic forces are 19% of the harmonic ones. The strongest bonds set that figure, which says little of a loosely held atom. Over all the modes, most of which carry little heat, the phonons' widths are on average 11.3% of their frequencies, and would be 6.8% without four-phonon scattering. Four-phonon collisions make 31% of the scattering of those that carry the heat.", "Half of the heat is carried by phonons below 180 cm⁻¹, and nine tenths below 559, in a spectrum that reaches 1225 and whose widest gap runs from 726 to 937. Half is carried by free paths of over 0.74 nm, in modes that hold 6.3% of the heat capacity. Half is carried by phonons that are faster than 2.3 km/s, and half by those that live longer than 0.37 ps. These medians follow whichever modes still carry the heat, so more scattering can raise them.", "By frequency, in steps of 100 cm⁻¹ from zero, the shares of the heat are 33, 23, 15, 10, 4, 8, 1, 1, 0 and 2%, with 4% above 1000. By branch, counted from the lowest at each wavevector, the first 6 carry 12, 18, 8, 4, 4 and 3%, and the other 27 together 50%.", "These are the 8 modes with the largest shares of the heat on this mesh of 770 wavevectors, each with its number of equivalent wavevectors, its frequency, speed and lifetime, and their joint share: branch 1 at q = (1/7, 1/5, 0), ×4, 47 cm⁻¹, 4.7 km/s, 2.6 ps, 2.4%; branch 3 at q = (0, 1/5, 0), ×2, 59 cm⁻¹, 7.1 km/s, 1.6 ps, 2.0%; branch 1 at q = (0, 0, 1/11), ×2, 31 cm⁻¹, 4.5 km/s, 4.2 ps, 1.8%; branch 2 at q = (0, 0, 1/11), ×2, 35 cm⁻¹, 5.0 km/s, 3.0 ps, 1.5%; branch 1 at q = (1/7, 0, −1/11), ×2, 32 cm⁻¹, 4.0 km/s, 3.8 ps, 1.4%; branch 1 at q = (0, 1/5, 1/11), ×4, 37 cm⁻¹, 3.4 km/s, 2.7 ps, 1.3%; branch 2 at q = (1/7, 1/5, 1/11), ×4, 62 cm⁻¹, 4.1 km/s, 2.1 ps, 1.2%; branch 2 at q = (1/7, 0, −1/11), ×2, 40 cm⁻¹, 4.3 km/s, 2.8 ps, 1.1%. The modes nearest Γ also stand for the longer waves that the mesh misses, so their shares, and those of the lowest frequencies, depend on the mesh. The four-phonon rates are sampled at random, so the lifetime and share of a mode that is scattered mostly that way can be far off.", "It would be 49% higher without four-phonon scattering, the same with one isotope of each element, and the same by relaxation times, which treat every collision as resisting the flow. Tunnelling between modes gives 53% of it, or 0.80 W/(m K), which is left out of the shares of the heat above. Our own correction for the longest sound waves, which phono3py's mesh samples poorly, gives 3% of the conductivity. In grains of 100 nm, whose walls scatter every phonon, it is 1.47 W/(m K), or 99% as much. That includes 0.80 W/(m K) of tunnelling, which was calculated again with the walls' scattering added to the modes' widths. Of the heat in those grains, tunnelling aside, half is carried below 184 cm⁻¹ and nine tenths below 562, and the lowest three branches carry 36%. With tunnelling, the conductivity within such a grain is 1.54 W/(m K) along a, 1.29 along b and 1.56 along c. Tunnelling isn't calculated again for the mean values without four-phonon scattering and with one isotope of each element, but is held at 0.80 W/(m K).", "By the fitted force constants, the lowest optical mode at Γ is 82 cm⁻¹, with 72% of its kinetic energy on Mn and 20% on O; and the lowest mode of the waves that double the cell, at q = (1/2, 1/2, 1/2), is 52 cm⁻¹, with 76% of its kinetic energy on O (38% on O1 and 26% on O3) and 15% on P. A mode can be low because its atoms are heavy, so these shares needn't show which atom is held most loosely.", "At 600 K its phonons are strongly damped. Heat then also shifts their frequencies, which is left out, and can change the value by a third or more.", "A separate calculation of its harmonic spectrum, by frozen waves, found no imaginary mode at its own wavevectors."]}, "run_times": {"this_property": ["Drawing of randomly displaced supercells: 3 s on 4 vCPUs (Intel Xeon).", "r²SCAN+U single point, 74 runs (spin-polarised): from 9 s (66 atoms, 4 k-points) to 41 s (110 atoms, 2×2×2 k-mesh) on 16 vCPUs (AMD EPYC), summing to 27 min.", "PBEsol+U single point (22 atoms, 45 k-points, spin-polarised): 20 s on 4 vCPUs (AMD EPYC).", "PBEsol+U single point (22 atoms, 144 k-points, spin-polarised): 15 s on 16 vCPUs (AMD EPYC).", "PBEsol+U relaxation (22 atoms, 45 k-points, spin-polarised, 6 steps): 12 s on 16 vCPUs (AMD EPYC).", "PBEsol+U single point with band energies, 2 runs (22 atoms, 144 k-points, spin-polarised): 15 s (bands at 5 k-points) and 26 s (bands at 89 k-points) on 16 vCPUs (AMD EPYC).", "PBEsol+U DFPT permittivity and Born charges with their ground state (22 atoms, 45 k-points, further k-points of its own for the field's response, spin-polarised): 32 s on 16 vCPUs (AMD EPYC).", "phono3py and FourPhonon, phonon Boltzmann transport with three-phonon scattering and randomly sampled four-phonon processes, after a fit of force constants to given forces (11 atoms, 770 three-phonon q-points): 7.6 min on 16 vCPUs (AMD EPYC).", "Together these used 9.8 vCPU-hours."]}}